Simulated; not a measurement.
{"formula": "GeSe", "space_group": "Fm-3m", "property": "quasiparticle band gap", "method": {"name": "G₀W₀ from HSE06, without phonons or spin–orbit coupling", "program": "dft", "known_error": "We have no test from so narrow a gap in HSE06, and in our tests on six crystals whose gaps in r²SCAN are too narrow to start from, G₀W₀ from HSE06 without spin–orbit coupling was 0.1 to 0.5 eV wider than the measured gap."}, "notes": ["Those differ slightly, which adds to the error of any difference between the runs, and can by itself fail a check.", "The DFT code gives the quasiparticle levels, and our own scripts extrapolate them in plane waves and k-points and interpolate them onto a denser mesh of k-points.", "The remaining notes are on the crystal's structure and ground state.", "A real form can lie above another if it is made at high pressure or temperature. DFT can also misrank two forms, as r²SCAN puts rutile above anatase, and hcp Co above bcc."], "caution": "Some of these results are doubtful; see the notes after them.", "structure": {"cell": {"a": 5.619}, "sites": [["Ge", "4a", 0, 0, 0], ["Se", "4b", 0.5, 0.5, 0.5]], "relaxed_in": "r²SCAN", "starting_structure": "a calculated one from the Materials Project"}, "values": {"band_gap_eV": 0.16, "gap_type": "direct", "valence_top_at": "L", "conduction_bottom_at": "L", "least_direct_gap_eV": 0.16, "numerical_error_eV": 0.1, "quasiparticle_weight_at_valence_top": 0.76, "quasiparticle_weight_at_conduction_bottom": 0.77, "gap_between_the_same_states_in_HSE06_eV": 0.17, "gap_between_the_same_states_with_bare_exchange_eV": 3.4}, "measured": ["Measured on GeSe (Pnma): band gap 1.08 eV (indirect).", "Measured on GeSe (orthorhombic, Pnma): band gap 1.16 eV.", "Measured on GeSe (Pnma): band gap 1.08 eV (powder, optical reflectance).", "Measured on GeSe (Pnma): smallest direct gap 1.15 eV (single crystal, room-temperature absorption)."], "ground_state": {"method": "r²SCAN", "program": "dft", "energy_above_hull_meV_per_atom": 100, "band_gap_eV": 0.0, "magnetic_order": "none"}, "notes_on_the_results": {"notes": ["On 864 k-points, with the screening and the empty bands cut off at 100 eV, G₀W₀'s gap is an unconverged 0.04 eV. Extrapolating the mesh, from 343 and 864 points, changes that by −0.02 eV. Extrapolating the basis, by runs with harder PAW files and cutoffs of up to 600 eV on a coarser mesh, changes it by +0.15 eV. The numerical error is about ±0.10 eV, mostly from carrying the basis's effect from the coarser mesh to the edge states.", "A gap as narrow as HSE06's screens too strongly, and one step of GW from it is unreliable.", "The remaining notes are on the crystal's structure and ground state.", "Another structure of this formula, one from Alexandria in space group R-3m, whose strongest bonds, judged by their lengths, form layers, lies 97 meV per atom below the crystal.", "Another structure of this formula, a measured one (COD 1528768) in space group Pnma, whose strongest bonds, judged by their lengths, form layers, lies 64 meV per atom below the crystal.", "The ground state's bands, in r²SCAN, touch or overlap only slightly, and that functional can close a real gap."]}, "run_times": {"this_property": ["G₀W₀@HSE06 quasiparticle energies with their ground state, 2 runs (2 atoms, 116 bands, 100 eV screening cutoff): 12 s (128 k-points) and 24 s (7×7×7 k-mesh) on 4 vCPUs (AMD EPYC).", "G₀W₀@HSE06 quasiparticle energies with their ground state (2 atoms, 864 k-points, 116 bands, 100 eV screening cutoff): 25 s on 16 vCPUs (AMD EPYC).", "G₀W₀@HSE06 quasiparticle energies with their ground state (2 atoms, 2×2×2 k-mesh, 116 bands, 100 eV screening cutoff): 11 s on 4 vCPUs (AMD EPYC).", "G₀W₀@HSE06 quasiparticle energies with their ground state, 3 runs (2 atoms, 2×2×2 k-mesh): from 24 s (437 bands, 260 eV screening cutoff) to 2.7 min (1,495 bands, 600 eV screening cutoff) on 16 vCPUs (AMD EPYC), summing to 4.2 min.", "r²SCAN single point with band energies (2 atoms, 8×8×8 k-mesh, bands at 59 k-points): 4 s on 4 vCPUs (AMD EPYC).", "Together these used 76 vCPU-minutes."]}}